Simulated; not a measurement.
{"step": "Hf(NH3)Cp2Cl2* → HfCp2Cl2* + NH3*", "abbreviations": {"Cp": "cyclopentadienyl, C5H5"}, "face": "HfN(100)", "about": "Part of a network of reactions for the thermal atomic layer deposition of HfN on itself. The slab was cut from the crystal at rev-vdW-DF2's lattice (a = 4.529 Å), and is 6.9 Å thick, with its lowest 50% of atoms held and Hf and N outermost. In rev-vdW-DF2 it had the lowest surface energy of 6 endings with the film's own formula, of 6 low-index faces that aren't polar, each in its smallest cell. In rev-vdW-DF2's tests of this slab with Cl, CO and an adatom, a finer k-mesh than the energies' moved an energy of adsorption by up to 0.02 eV (1.1%), a wider cell (where the site was the same) by 0.01 eV (0.6%), and more held layers by 0.07 eV (3.0%), where the percentages are of those energies' mean size. Its low work function can bring the program's warning of density in the vacuum, but 7.5 Å more vacuum moved the energies of NH₃, NH₂ and Br by at most 0.001 eV (0.1% of their binding). Vibrations are taken on a rigid slab, so by the reduced mass the stretch of a bond to one of its N, other than H's, can be a quarter or more too low.", "method": "Plane-wave PAW DFT in our DFT code. rev-vdW-DF2 made the structures and vibrations, from starts that learned potentials proposed, and r²SCAN+rVV10, optB88-vdW and RPBE are single points on those structures. optB88-vdW is close kin to rev-vdW-DF2, so their agreement shows little, and RPBE has no dispersion, so it binds large fragments too weakly. A star marks what is adsorbed. Each fragment is alone in its cell on a clean face, where a film that grows is crowded and rough. Energies are electronic, with no zero-point energy unless they say so. The slab is Hf60N60, with its lowest 60 atoms held, in a cell of 1.54 nm² by 27.5 Å, with a dipole correction. Its k-mesh is 2×2 shifted for structures and 3×3 shifted for energies, which are extrapolated from a Gaussian smearing of 0.2 eV. Each energy had a search for lower electronic states. rev-vdW-DF2's also tested for a magnet, and the other methods have spin only where it found one. Wavenumbers are with the slab held still, so by the reduced mass the stretch of a bond to one of its atoms is too low, by up to about half where that atom is much the lighter. Reactants and products are each at their lowest found, and apart, from runs that aren't among those timed here. For a metal complex that any cycle doses, a whole silane, H2, O2, O3 and N2O, that is only among the forms in which it lands from the gas. Atoms count as bonded within 1.22 times the sum of their covalent radii plus 0.1 Å, and hollows of different stacking aren't told apart.", "search": "The learned potential PET-MAD began 18 scans and 40 guesses with the bonds half made, and refined the lowest, which it also tried at 24 other places. Another learned potential climbed from 32 copies of the lowest tops. DFT tried 1 of the lowest paths, and a lower one may exist. Moves between sites and conformers are taken to be faster than the step. One calculator jumped between all these structures, which is the likely cause of any warning on its trajectory's energy.", "known_errors": ["Against 15 barriers of small molecules on Ru, Rh, Ir and NiAl, derived from measurements (three are those of functionals that match molecular beams, one of them RPBE), the mean absolute error was 0.41 eV (46% of the mean size) in rev-vdW-DF2, 0.50 (55%) in r²SCAN+rVV10, 0.35 (39%) in optB88-vdW and 0.16 (18%) in RPBE. On average rev-vdW-DF2 put the 7 from the gas 0.56 eV (77%) too low, the 5 splittings on the surface 0.29 eV (31%) too low and the 3 recombinations 0.28 eV (22%) too high. In rev-vdW-DF2, 29 differences between them of over 0.2 eV (0.87 on average) were 58% off, and 86% had the right sign. So rev-vdW-DF2 missed our pass mark (0.2 eV and 25%, with differences under 50% off and 85% right in sign). RPBE met it. Trends between faces are barely tested. No measured case had a halogen, a precursor or a large ligand, or was on Mo or a silicide.", "In all 26 whole reactions that were checked against tabulated enthalpies (of metal halides, carbonyls and RuO₄), all four methods put the way from the gaseous precursor to the film too far uphill, by a mean 1.6 to 1.9 eV a molecule (47% to 57% of the mean size). Their spread doesn't show this error, and how it's shared among the steps is unknown.", "A random 162 steps were searched again on PET-MAD alone, about three times as hard and from another seed. In rev-vdW-DF2 its top was over 0.1 eV lower (about 14% of a typical barrier) in 24, and that much higher in 11. Only 10 of the lower ones were converged saddles that lead to the products, and those were at most 0.5 eV lower.", "As a test of the program alone, VASP made r²SCAN+rVV10 single points on the same structures for 1099 steps of smaller fragments without spin. Its barriers differed from our DFT code's by a mean 0.004 eV (0.6% of their mean size), and by at most 0.03."], "outcome": "On the lowest proposed path DFT couldn't converge this step's saddle, so the barrier is only an estimate, which may be too high or too low. The top is no stationary point: DFT relaxed it with its reacting coordinates held where PET-MAD's path was highest, and with springs on any other bond within the adsorbate that was about to part. ", "reaction_energy_eV": {"r²SCAN+rVV10": -0.9, "optB88-vdW": -0.91, "RPBE": -1.35, "signs": "agree"}, "in_rev-vdW-DF2": {"apart": {"Hf(NH3)Cp2Cl2*": "C to 1 Hf (×2); H to 1 Hf; Cl to 1 Hf", "HfCp2Cl2*": "Cl to 1 Hf (×2)", "NH3*": "N to 1 Hf"}, "at_the_top": {"bonds_to_the_slab_Å": {"H11–Hf(s)": [2.25], "Cl22–Hf(s)": [2.67], "Cl23–Hf(s)": [2.67]}, "own_bonds_Å": {"Hf1–C2": 2.42, "Hf1–C4": 2.51, "C2–C4": 1.42, "Hf1–C6": 2.52, "C4–C6": 1.42, "Hf1–C8": 2.46, "C6–C8": 1.41, "Hf1–C10": 2.41, "C2–C10": 1.44, "C8–C10": 1.43, "Hf1–C12": 2.48, "Hf1–C14": 2.49, "C12–C14": 1.42, "Hf1–C16": 2.48, "C14–C16": 1.42, "Hf1–C18": 2.46, "C16–C18": 1.42, "Hf1–C20": 2.45, "C12–C20": 1.43, "C18–C20": 1.43, "Hf1–Cl22": 2.62, "Hf1–Cl23": 2.6}, "bader_charge_e": -0.8, "bader_charges_e": {"Hf1": 1.9, "C2": -0.17, "C4": -0.14, "C6": -0.13, "C8": -0.16, "C10": -0.28, "C12": -0.14, "C14": -0.15, "C16": -0.15, "C18": -0.16, "C20": -0.17, "Cl22": -0.74, "Cl23": -0.73, "N24": -1.02}, "work_function_eV": {"clean": 2.87, "with_it": 2.66}, "d_band_centre_of_the_bonded_atoms_when_clean_eV": 1.44, "moment_of_the_cell_μB": 0.91, "largest_move_of_a_slab_atom_Å": 0.1, "wavenumbers_cm-1": "27 32 39 47 50 64 77 83 91 98 106 130 138 144 147 158 171 183 227 229 263 275 282 284 289 301 323 586 588 597 601 719 752 764 777 790 799 817 825 830 835 856 872 885 905 955 998 1004 1017 1037 1049 1052 1057 1077 1114 1117 1218 1245 1321 1344 1359 1368 1402 1412 1416 1425 1615 1622 2957 3080 3132 3136 3139 3145 3151 3152 3157 3162 3315 3423 3442", "structure_Å": "Hf1 0.00 0.00 4.21; C2 -2.06 1.17 3.68; H3 -2.97 0.60 3.54; C4 -1.62 1.80 4.88; H5 -2.13 1.78 5.83; C6 -0.38 2.46 4.62; H7 0.23 2.98 5.35; C8 -0.05 2.27 3.26; H9 0.85 2.65 2.78; C10 -1.09 1.49 2.66; H11 -0.92 0.88 1.77; C12 1.65 -0.94 5.80; H13 2.70 -0.81 5.59; C14 0.84 -0.04 6.55; H15 1.17 0.89 6.99; C16 -0.49 -0.57 6.57; H17 -1.34 -0.12 7.07; C18 -0.50 -1.78 5.83; H19 -1.37 -2.41 5.66; C20 0.82 -2.01 5.35; H21 1.14 -2.84 4.73; Cl22 2.04 -0.38 2.62; Cl23 -1.07 -1.73 2.60; N24 2.84 2.03 4.82; H25 2.91 1.42 3.99; H26 3.64 1.78 5.42; H27 3.05 2.98 4.49; Hf(s) -1.79 1.78 -0.11; Hf(s) 2.10 -0.57 -0.04; Hf(s) -1.01 -1.37 -0.05"}}, "notes": ["HfCp2Cl2* is taken as it lands from the gas, with no full bond from its Hf to the slab. A form with one may be much lower, and may be the one in which it lands on another face.", "Whatever has over nine atoms other than H is in a wider cell than the rest. Each energy is taken against its own cell's clean slab.", "In RPBE the top lies below the reactants or the products, so the barrier is only the rise to the higher of those."], "run_times": ["a search for a fragment's poses with the learned potential PET-MAD (147 atoms): 1,487 s on 16 vCPUs (AMD EPYC).", "a search for a step's saddles with the learned potential PET-MAD (147 atoms): 3,787 s on 16 vCPUs (Intel Xeon).", "rev-vdW-DF2 search for a saddle and its ends in our DFT code, with the learned potential PET-MAD choosing the steps (147 atoms): 12,509 s on 16 vCPUs (Intel Xeon).", "rev-vdW-DF2 relaxation of a slab in our DFT code (120 atoms): 125 s on 16 vCPUs (AMD EPYC).", "a run of our DFT code that needed more memory (120 atoms): 345 s on 16 vCPUs (AMD EPYC).", "rev-vdW-DF2 single point on a slab in our DFT code, with a search for lower electronic states, 2 runs (120 to 147 atoms): 663 to 1,102 s each on 32 vCPUs (AMD EPYC, Intel Xeon).", "r²SCAN+rVV10 single point on a slab in our DFT code, with a search for lower electronic states (120 atoms): 994 s on 16 vCPUs (Intel Xeon).", "optB88-vdW single point on a slab in our DFT code, with a search for lower electronic states (120 atoms): 323 s on 16 vCPUs (Intel Xeon).", "RPBE single point on a slab in our DFT code, with a search for lower electronic states (120 atoms): 226 s on 16 vCPUs (Intel Xeon).", "rev-vdW-DF2 single point on a slab in our DFT code, with a search for lower electronic states (120 atoms): 122 s on 16 vCPUs (AMD EPYC).", "searches for saddles and their ends with a learned potential, and not DFT (147 atoms): 35 s on one shared H100.", "r²SCAN+rVV10 single point on a slab in our DFT code, with a search for lower electronic states (147 atoms): 755 s on 32 vCPUs (AMD EPYC).", "optB88-vdW single point on a slab in our DFT code, with a search for lower electronic states (147 atoms): 537 s on 32 vCPUs (AMD EPYC).", "RPBE single point on a slab in our DFT code, with a search for lower electronic states (147 atoms): 1,232 s on 32 vCPUs (Intel Xeon).", "rev-vdW-DF2 force constants of an adsorbate by finite differences in our DFT code, 5 runs (147 atoms): 2,838 to 7,419 s each on 16 vCPUs (AMD EPYC, Intel Xeon)."]}